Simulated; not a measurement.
{"material": "amorphous Ta₆₄Ba₃₆ oxide", "nominal_atomic_percent": {"Ba": 12.16, "O": 66.22, "Ta": 21.62}, "how_its_cells_were_made": "The learned potential PET-MAD-S 1.6 cooled 6 melts of about 102 atoms (starting temperature 4300 to 4500 K) at 94 to 99 K/ps, with its pressure corrected to DFT's, to 45% of their starting temperature, and then to 300 K in a few ps. VASP, in r²SCAN+rVV10 without spin, then relaxed each glass's atoms and volume at 0 K. Springs kept the hot anions from pairing. So fast a quench leaves more disorder than a real glass has, and the composition may really crystallise or unmix.", "cell": "Number 1 of 6. One cell's values scatter about the glass's.", "atoms_in_the_cell": {"Ba": 12, "O": 67, "Ta": 22}, "structure": {"method": "A learned potential's quench, last relaxed in r²SCAN+rVV10 by our DFT code.", "cubic_cell_side_angstrom": 11.764, "positions_angstrom": {"Ba": [[7.63, 1.58, 4.08], [6.18, 2.53, 10.95], [1.88, 3.38, 4.86], [1.94, 11.32, 8.49], [0.93, 11.01, 3.59], [2.74, 6.99, 10.1], [5.64, 9.92, 5.36], [2.09, 2.39, 0.58], [7.74, 6.01, 4.8], [7.58, 10.77, 0.86], [9.1, 9.01, 7.63], [0.26, 3.31, 9.12]], "O": [[11.08, 4.16, 4.25], [8.13, 6.06, 2.27], [1.56, 8.66, 4.34], [9.44, 2.52, 9.97], [11.74, 4.5, 6.72], [9.4, 10.91, 5.51], [10.48, 6.95, 5.7], [5.26, 2.04, 8.44], [5.84, 6.38, 10.99], [9.8, 11.49, 8.16], [8.05, 8.61, 5.14], [3.9, 5.09, 4.32], [2.75, 0.22, 1.96], [9.6, 2.94, 2.02], [0.69, 9.55, 10.09], [10.31, 5.2, 0.99], [10.86, 8.25, 0.43], [7.35, 10.66, 3.46], [7.72, 7.0, 8.58], [10.01, 4.87, 10.33], [5.34, 4.26, 0.87], [4.89, 0.34, 4.15], [3.16, 9.93, 6.51], [3.9, 2.65, 2.63], [2.35, 2.05, 7.6], [9.28, 4.53, 7.43], [4.1, 7.64, 5.17], [7.61, 0.6, 9.52], [6.36, 3.85, 3.62], [6.68, 9.48, 10.7], [11.05, 6.49, 2.86], [3.04, 6.87, 7.3], [10.39, 6.81, 8.33], [5.58, 6.21, 2.3], [4.7, 11.32, 9.03], [10.85, 9.14, 4.02], [8.29, 6.9, 11.71], [4.82, 10.79, 1.32], [0.18, 2.08, 2.7], [10.48, 2.15, 7.36], [4.53, 4.94, 8.97], [3.79, 9.4, 10.77], [7.82, 4.17, 0.31], [9.88, 10.65, 10.92], [0.83, 8.27, 7.16], [1.34, 4.46, 2.21], [2.89, 3.22, 10.01], [8.51, 3.69, 5.24], [6.8, 0.58, 6.46], [1.24, 6.41, 5.41], [8.91, 8.64, 2.3], [9.26, 1.28, 0.21], [7.28, 4.64, 9.38], [3.47, 4.22, 6.72], [1.04, 5.79, 8.8], [6.55, 10.1, 7.98], [1.55, 9.67, 0.94], [10.28, 1.7, 4.98], [2.79, 0.21, 11.03], [5.01, 7.79, 8.85], [6.19, 1.29, 1.61], [11.43, 3.05, 0.33], [9.77, 11.62, 2.81], [0.42, 11.63, 6.21], [11.69, 11.68, 0.84], [5.87, 5.94, 6.84], [11.58, 0.82, 9.86]], "Ta": [[11.32, 4.18, 2.36], [11.59, 9.89, 11.62], [10.19, 3.47, 5.9], [6.76, 5.74, 0.83], [5.37, 9.53, 9.52], [6.02, 6.07, 9.09], [4.6, 0.75, 2.43], [2.44, 8.33, 6.01], [9.58, 3.46, 11.69], [10.55, 1.15, 1.75], [4.18, 5.91, 6.12], [8.89, 9.75, 3.96], [9.54, 7.05, 1.32], [11.65, 7.45, 4.35], [4.89, 4.39, 2.8], [3.68, 3.11, 8.34], [3.13, 10.62, 0.4], [0.2, 6.38, 7.28], [9.79, 0.58, 9.92], [6.33, 0.33, 8.18], [9.0, 5.54, 8.89], [10.48, 0.42, 6.43]]}}, "density": {"method": "The volume that VASP's r²SCAN+rVV10 gave after the learned potential's quench.", "known_error": "It was 4% from the measured density (root mean square) in 45 oxide glasses and dense films.", "g_per_cm3": 6.83}, "thermal_conductivity": {"method": "Calculated by the harmonic theory of Allen and Feldman, in r²SCAN+rVV10 without spin, by our plane-wave PAW DFT code. That relaxed the cell's atoms again at its volume, to 0.003 eV/Å, and found its force constants by perturbation theory, at 500 eV and Γ. They were interpolated to 4×4×4 wavevectors, with the long-ranged forces of the Born charges. A mode's diffusivity sums its couplings to the others by the heat flux, and we gave that sum's delta function a Gaussian's standard deviation of 0.95 meV, which is four spacings of the lower half of the modes. The modes have Bose–Einstein statistics, and the structure is frozen at every temperature. Anharmonicity, the long free paths of sound waves, any electrons' heat and a film's interfaces are left out.", "known_error": "It usually reads low, and it failed its check on films. For about 55 bulk oxide glasses at room temperature, it gave a median 0.8 of the measured value, and 0.65 to 1.1 for eight in ten. About a quarter of those were measured as diffusivities, which we multiplied by our own heat capacities. For 19 oxide and nitride films the median was 0.8 too, but that range was 0.5 to 1.6, and it predicted the changes between one laboratory's films no better than assuming none. In–Zn and In–Ga–Zn oxides read 0.45 to 0.75, and no oxide of Hf or Zr could be checked. Other temperatures are nearly unchecked, and the cold values can be much lower still, as Si₃N₄'s was at 100 K.", "at_300_k_w_per_m_k": 0.488, "along_x_y_and_z_at_300_k_w_per_m_k": [0.445, 0.5, 0.518], "by_temperature_w_per_m_k": {"100 K": 0.288, "150 K": 0.362, "200 K": 0.417, "250 K": 0.458, "300 K": 0.488, "400 K": 0.527, "500 K": 0.55, "600 K": 0.564}}, "dielectric_response": {"method": "Perturbation theory in r²SCAN+rVV10 by our DFT code, on a shifted 2×2×2 mesh, with the ions' part from the harmonic modes at Γ. One soft mode can dominate that part in a cell.", "known_error": "These weren't themselves checked against measurements. In 356 oxide cells both constants were a median 2% above those of a method in VASP, whose static constant erred by about 25% against measured oxides. That one was 1.6 to 1.8 times too high for five of nine films with much La or Zr, and only 0.4 to 0.6 of the four highest measured constants, those of Nb₂O₅, SrTa₂O₆, LaLuO₃ and a bismuth borate.", "electronic_dielectric_constant": 3.66, "static_dielectric_constant": 19.2, "mean_born_charges_e": {"Ba": 2.82, "O": -2.23, "Ta": 5.25}}, "run_times": ["r²SCAN+rVV10 relaxation, perturbation theory with a field and Allen–Feldman sums in our DFT code (101 atoms): 697 s on 16 vCPUs (AMD EPYC)."]}